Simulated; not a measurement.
{"formula": "YAs", "space_group": "Fm-3m", "property": "phonon-limited electrical resistivity", "method": {"name": "Harmonic phonons and their coupling to the electrons by linear response in r²SCAN, without spin–orbit coupling, and then the Boltzmann equation, whose result our own script scales to the converged plasma energy", "program": "dft", "known_error": "In our tests it gave 0.35 to 1.6 times the measured resistivities of 37 compounds, and typically 0.85 times."}, "notes": ["The mesh of phonons stands for a supercell 16 Å wide. The electrons' smearing of 0.4 eV, with which the phonons were calculated, can hide a weak charge-density wave. For the sums over the Fermi surface, the phonons and their coupling were interpolated onto a much denser mesh.", "The wire is a square one along an edge of the cubic cell, whose walls scatter every electron diffusely. Wires in other directions may differ: in our two tests on cubic metals, they gave up to 7% more in NiAl, and about twice as much in ReO₃.", "In our tests on 20 superconductors, λ in r²SCAN was typically 1.5 times the value inferred from experiment."], "caution": "Some of these results are doubtful; see the notes after them.", "values": {"resistivity_300K_microohm_cm": 38, "resistivity_rise_300K_percent_per_K": 0.37, "resistivity_77K_microohm_cm": 4.7, "resistivity_of_8nm_wire_along_best_of_three_axes_300K_microohm_cm": 140, "current_weighted_mean_free_path_300K_nm": 28, "drude_lifetime_300K_fs": 43, "electronic_thermal_conductivity_by_wiedemann_franz_300K_W_per_m_K": 19, "plasma_energy_eV": 1.7, "root_mean_square_fermi_speed_1e6_m_per_s": 0.61, "states_of_both_spins_at_fermi_level_per_eV_per_atom": 0.08, "electron_phonon_coupling_lambda": 0.1, "transport_electron_phonon_coupling": 0.1, "phonon_energy_below_which_half_of_the_transport_coupling_lies_meV": 22, "phonon_energy_below_which_half_of_the_resistivity_at_77K_lies_meV": 22}, "structure": {"cell": {"a": 5.825}, "sites": [["Y", "4a", 0, 0, 0], ["As", "4b", 0.5, 0.5, 0.5]], "relaxed_in": "r²SCAN", "starting_structure": "a measured one from the Crystallography Open Database"}, "ground_state": {"method": "r²SCAN", "program": "dft", "energy_above_hull_meV_per_atom": 0, "magnetic_order": "none"}, "notes_on_the_results": {"notes": ["In μΩ cm, the resistivity is 1207 times the transport coupling, λ_tr, over the square of the plasma energy in eV, times 0.94 for how fully 300 K excites the phonons, and times 0.99 for the rest: the current favours the states that scatter least, and the bands change within kT of the Fermi level. The rise with temperature and the value at 77 K are by Ziman's formula, which at 77 K lay 10 to 80% above the full Boltzmann equation in our tests.", "The mean free path isn't scaled to the converged plasma energy, and its convergence with the mesh for the Fermi surface wasn't checked. With an eighth of the points on the mesh for the Fermi surface, the resistivity comes out 1% lower, and the wire's differs by under 1%. The full mesh's density of states is within 3% of the converged one. The phonons' own mesh wasn't refined."]}, "run_times": {"this_property": ["r²SCAN single point (2 atoms, 6×6×6 k-mesh): 4 s on 4 vCPUs (AMD EPYC).", "r²SCAN relaxation, 2 runs (2 atoms, 2 steps): 7 s (12×12×12 k-mesh) and 9 s (16×16×16 k-mesh) on 4 vCPUs (AMD EPYC).", "r²SCAN DFPT electron–phonon coupling with its ground state, Boltzmann resistivity and Eliashberg equations (2 atoms, 12×12×12 k-mesh, 4×4×4 q-mesh, 28×28×28 fine k- and q-mesh): 2.3 min on 16 vCPUs (AMD EPYC).", "Together these used 39 vCPU-minutes."]}}